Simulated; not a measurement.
{"formula": "C5H9CdClN2S3", "space_group": "P-1", "property": "surface energy and band edges", "of": {"face": "(-1 1 1)", "termination": "3 H, with H at 0.25 Å beneath it as cut"}, "method": {"name": "r²SCAN+rVV10 on a slab, with HSE06 for the band edges that are marked so", "program": "dft", "known_error": "In our tests on ten faces, ionisation energies were on average 0.4 eV off in HSE06 and 0.8 in r²SCAN, and up to 1.1 and 1.7 too low (MgO), and seven faces' affinities 0.3 and 0.4 eV off on average, and up to 0.9 and 1.2; the surface energy is untested."}, "notes": ["Layers, chains or molecules can stay where the learned potential left them, with forces under the limit, so the outer atoms' moves are unsure.", "The cut breaks 1.8 Cd–Cl (2.62 Å) bonds per nm², for the two new faces together.", "The slab is bare and stoichiometric. A learned potential (PET-OMat) chose its cut and starting positions, from which r²SCAN+rVV10 relaxed it, with its middle held. A reconstruction may have been missed.", "The remaining notes are on the crystal's structure and ground state.", "The gap in r²SCAN+rVV10 is typically 20 to 30% too narrow, by our tests."], "structure": {"cell": {"a": 7.897, "b": 8.653, "c": 8.982, "alpha": 107.05, "beta": 106.66, "gamma": 95.46}, "sites": [["N", "2i", 0.0865, 0.4947, 0.3494], ["N", "2i", 0.301, 0.8607, 0.3948], ["H", "2i", 0.0351, 0.7001, 0.0993], ["H", "2i", 0.0066, 0.2213, 0.5969], ["H", "2i", 0.0672, 0.1268, 0.9191], ["H", "2i", 0.1215, 0.062, 0.6414], ["H", "2i", 0.1521, 0.3244, 0.0806], ["H", "2i", 0.2237, 0.2134, 0.5746], ["H", "2i", 0.3792, 0.1011, 0.9008], ["H", "2i", 0.5017, 0.2989, 0.0459], ["H", "2i", 0.5108, 0.2378, 0.8404], ["Cd", "2i", 0.3543, 0.6693, 0.522], ["C", "2i", 0.0253, 0.6223, 0.6885], ["C", "2i", 0.0902, 0.2602, 0.9484], ["C", "2i", 0.1366, 0.1891, 0.6431], ["C", "2i", 0.3179, 0.9674, 0.3412], ["C", "2i", 0.4278, 0.2289, 0.9169], ["S", "2i", 0.1835, 0.7846, 0.7473], ["S", "2i", 0.2406, 0.323, 0.8517], ["S", "2i", 0.3327, 0.1139, 0.263], ["Cl", "2i", 0.4953, 0.4811, 0.6899]], "relaxed_in": "r²SCAN+rVV10", "starting_structure": "a measured one from the Crystallography Open Database", "slab": {"atoms": 210, "thickness_A": 24.6, "surface_cell": {"a": 10.12, "b": 11.15, "gamma": 96.5}}}, "values": {"surface_energy_J_per_m2": 0.15, "ionisation_energy_eV": 6.19, "electron_affinity_eV": 2.03, "ionisation_energy_hse06_eV": 6.61, "electron_affinity_hse06_eV": 1.7, "gap_at_face_eV": 4.16, "tensile_surface_stress_averaged_over_directions_N_per_m": 0.2, "outer_atoms_move_out_from_slab_middle_A": {"H": 0.0}}, "ground_state": {"method": "r²SCAN+rVV10", "program": "dft", "energy_above_hull_meV_per_atom": 226, "magnetic_order": "none"}, "notes_on_the_results": {"notes": ["The remaining notes are on the crystal's structure and ground state.", "Its volume ends 6% smaller than in the measured structure from which it began. The calculation leaves out thermal and zero-point expansion."]}, "run_times": {"this_property": ["The learned potential PET-OMat, first guess at the structure, which DFT may not use (42 atoms): 14 s on 4 vCPUs (AMD EPYC).", "The learned potential PET-OMat, screening and relaxations of candidate slabs, 3 runs (at most 128 atoms): from 2.7 min (1 face) to 19 min (13 faces) on 16 vCPUs, summing to 25 min.", "r²SCAN+rVV10 relaxation in a fixed cell, 7 runs (cell with vacuum): from 47 s (84 atoms, 6 k-points, 7 steps) to 3.4 min (126 atoms, 6 k-points, 14 steps) on 16 vCPUs (Intel Xeon), summing to 12 min.", "r²SCAN+rVV10 single point, 13 runs: from 8 s (42 atoms, 20 k-points) to 73 s (210 atoms, 4 k-points, cell with vacuum) on 16 vCPUs (Intel Xeon), summing to 5.9 min.", "r²SCAN+rVV10 single point with band energies, 4 runs: from 8 s (42 atoms, 18 k-points, bands at 1 k-point) to 2.2 min (210 atoms, 4 k-points, bands at 14 k-points, cell with vacuum) on 16 vCPUs (Intel Xeon), summing to 5.5 min.", "HSE06 single point (42 atoms, 18 k-points): 22 s on 32 vCPUs (Intel Xeon).", "HSE06 single point, 3 runs (4 k-points, cell with vacuum): from 77 s (84 atoms) to 3.3 min (126 atoms) on 16 vCPUs (Intel Xeon), summing to 6.5 min.", "Together these used 15 vCPU-hours.", "These runs were for 4 cuts of its faces together."]}}